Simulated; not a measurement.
{"formula": "CeNiP", "space_group": "P6_3/mmc", "property": "a calculation that gave no result", "of": {"calculation": "magnetocrystalline anisotropy", "settings": {"functional": "r2SCAN", "self-consistent": false}}, "method": {"name": "magnetocrystalline anisotropy, for the crystal as relaxed in r²SCAN", "program": "dft"}, "notes": ["The remaining notes are on the crystal's structure and ground state.", "r²SCAN leaves the 4f electron of trivalent Ce at the Fermi level, which can make an insulator a metal. A partly filled 4f shell has several states in r²SCAN, and a calculation can end in one that is up to 0.1 eV per atom above the lowest.", "r²SCAN can give a metal moments that are too large, or that the real one lacks, and can choose the wrong order."], "structure": {"cell": {"a": 3.944, "c": 16.009}, "sites": [["Ce", "2a", 0, 0, 0], ["Ce", "2b", 0, 0, 0.25], ["Ni", "4f", "1/3", "2/3", 0.1248], ["P", "4f", "1/3", "2/3", 0.6261]], "relaxed_in": "r²SCAN", "starting_structure": "a calculated one from the Materials Project"}, "ground_state": {"method": "r²SCAN", "program": "dft", "energy_above_hull_meV_per_atom": 7, "magnetic_order": "ferromagnetic"}, "notes_on_the_results": {"notes": ["The anisotropy is not settled, since the spins' response to spin–orbit coupling could not be solved.", "The remaining notes are on the crystal's structure and ground state.", "The crystal lies 7 meV per atom above another structure of this formula, in space group P6_3/mmc too but with its atoms arranged differently."]}, "run_times": {"this_calculation": ["r²SCAN single point with force-theorem magnetic anisotropy, stopped by an error (12 atoms, 300 k-points, spin-polarised): 55 s on 16 vCPUs (AMD EPYC)."]}}